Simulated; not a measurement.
{"formula": "CuHgSeBr", "space_group": "Pmma", "property": "point defect", "of": {"defect": "Hg on Cu's site"}, "method": {"name": "HSE06 supercell at one k-point, with the atoms held where r²SCAN+rVV10 left them after a search in PBEsol, and corrected for its size", "program": "VASP 6.6.1, with our DFT code for the band gap and the permittivities, and pydefect 0.10.1 for the correction"}, "notes": ["Charges from +1 to −1 were calculated, in a supercell of 48 atoms whose images lie 9.6 Å apart. There, at one mean-value k-point, away from Γ, VASP relaxed twelve defect structures with PBEsol, and then, with r²SCAN+rVV10, the best at each charge that the defect held. A relaxation stops, often at its first step in the second functional, once it is predicted to gain under 4 meV more in the first or 8 meV in the second, and that gain is counted. One that runs out of steps may have up to 50 meV left. The size correction (after Kumagai and Oba) uses a static permittivity of 9.1 to 13.5 by axis.", "Only the nearest neighbours are listed, so longer bonds may be left out.", "The remaining notes are on the crystal's structure and ground state.", "r²SCAN binds monovalent Cu in halides too weakly against divalent Cu and the metal, by 0.3 to 0.5 eV for each Cu atom in our tests against measurement. So it makes the real CuCl, CuBr and CuI unstable, and halides with less Cu too stable.", "r²SCAN+rVV10 puts Cu's and Ag's filled d levels too high, so such a compound's gap is typically 0.6 to 1.1 eV too narrow, and can close."], "caution": "Some of these results are doubtful; see the notes after them.", "structure": {"cell": {"a": 9.883, "b": 4.264, "c": 9.631}, "sites": [["Cu", "4i", 0.1109, 0, 0.279], ["Hg", "2b", 0, 0.5, 0], ["Hg", "2f", 0.25, 0.5, 0.7152], ["Se", "4j", -0.004, 0.5, 0.7399], ["Br", "2e", 0.25, 0, 0.0486], ["Br", "2e", 0.25, 0, 0.4878]], "relaxed_in": "r²SCAN+rVV10", "starting_structure": "a measured one from the Crystallography Open Database"}, "values": {"host_band_gap_eV": 1.82, "stable_charges": null, "transition_levels": [{"charges": "+1/-1", "above_valence_band_eV": null, "below_conduction_band_eV": null}]}, "ground_state": {"method": "r²SCAN+rVV10", "program": "our DFT code", "energy_above_hull_meV_per_atom": 23, "magnetic_order": "none"}, "notes_on_the_results": {"notes": ["VASP then ran HSE06 on two of the defect's structures and on the perfect cell, with the atoms held. Those are the states that were stable in r²SCAN or might become so, and the hybrid hasn't tested any other charge. The valence-band top is the perfect cell's highest level, moved by r²SCAN's step from its k-point to the true top, and the gap of 1.8 eV is HSE06's by our DFT code. These values leave out spin–orbit coupling, which hardly changes the ground state's gap.", "As the Fermi level rises through the gap, the defect's charge seems to go from +1 to −1. (+1/−1) isn't settled: at a charge of 0, the search for a trapped electron found only one that has at most a quarter of its orbital on any one atom, and whose depth this method can't give. Whatever that state's energy, the charges +1 and −1 cross 1.29 eV above the valence-band top and 0.53 eV below the conduction-band bottom, so the donor level is at least that deep. The charge of −1 may not be stable at all, since the state at a charge of 0 may lie lower.", "Counting from the valence-band top, the study from r²SCAN+rVV10's energies, in the same gap, has (+1/−1) unsettled at 1.23 eV.", "At a charge of +1, it has 2 Se at 2.57 Å and 1 Br at 2.75 Å, where Cu had 2 Se at 2.39 Å, 2 Br at 2.44 to 2.61 Å and 1 Cu at 2.75 Å (of which 1 Cu is now 3.27 Å away and 1 Br is now 3.27 Å away), and lies 0.7 Å off the site. At a charge of −1, it has 1 Cu at 2.63 Å, 2 Se at 2.70 to 2.97 Å and 2 Br at 2.98 to 3.05 Å, where Cu had 2 Se at 2.39 Å, 2 Br at 2.44 to 2.61 Å and 1 Cu at 2.75 Å (of which 1 Se is now 3.30 Å away), and lies 1.3 Å off the site, and one Br atom has moved 1.0 Å away from the defect's site."], "on_the_method": {"known_error": "This sort of defect wasn't checked systematically, but donors' levels deeper than 0.1 eV were 0.3 eV from measured ones on average, and anion vacancies' 0.5 eV."}}, "run_times": {"this_property": ["Our DFT code, r²SCAN single point, 2 runs (16 atoms): 16 s (24 k-points) and 31 s (108 k-points) on 4 vCPUs (AMD EPYC).", "Our DFT code, r²SCAN single point with band energies (16 atoms, 72 k-points, bands at 81 k-points): 34 s on 16 vCPUs (AMD EPYC).", "Our DFT code, r²SCAN single point with band energies (16 atoms, 72 k-points, bands at 4 k-points): 26 s on 4 vCPUs (AMD EPYC).", "Our DFT code, HSE06 single point with band energies (16 atoms, 63 k-points, bands at 2 k-points): 2.1 min on 32 vCPUs (AMD EPYC).", "Our DFT code, r²SCAN single point with band energies (16 atoms, 63 k-points, bands at 4 k-points): 15 s on 4 vCPUs (AMD EPYC).", "Our DFT code, r²SCAN DFPT Γ-point phonons, permittivity and Born charges with their ground state (16 atoms, 72 k-points, further k-points of its own for the field's response): 3.1 min on 16 vCPUs (AMD EPYC).", "pydefect, finite-size charge corrections, 17 runs: 2 to 4 s each on 4 vCPUs, summing to 43 s.", "Its runs, timed or not, include those on the perfect crystal, and the semilocal search for the defect's structures."]}}